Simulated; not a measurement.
{"formula": "AuSnF6", "space_group": "P-1", "property": "effective masses", "method": {"name": "r²SCAN+rVV10 without spin–orbit coupling or phonons, as the bare bands' conductivity masses, averaged over each edge's carriers at 300 K", "program": "The DFT code and BoltzTraP2 26.3.1", "known_error": "We have no test on magnets or on bands as narrow as its electrons' and holes', whose masses depend strongly on the functional, and whose real carriers often hop as small polarons."}, "notes": ["A carrier's mass is the harmonic mean over directions.", "The distance to the next band is the least at one k-point, among the states within 0.1 eV of the edge.", "Spin–orbit coupling on its heavy atoms can change the masses markedly.", "The moments are held in their order, which a real crystal may have lost at 300 K. Another order, even of nearly the same energy, can halve or double a heavy mass.", "Values are capped at 50 mₑ. A heavier mass is only rough, and the interpolation's noise can make it far too light.", "The remaining notes are on the crystal's structure and ground state.", "Without a U, the gap in r²SCAN+rVV10 of a compound with moments on an open d shell can be several times too narrow.", "With spin–orbit coupling a gap in r²SCAN+rVV10 is usually too narrow, so it needn't be nearer the real one than the gap without.", "r²SCAN+rVV10 can choose the wrong magnetic order, or give one to a crystal that really has none."], "caution": "Some of these results are doubtful; see the notes after them.", "values": {"electron_mass_mₑ": 40, "electron_masses_by_direction_mₑ": {"at 12° from [10−1]": 22, "at 6° from [111]": 42, "at 25° from the normal to the ac plane": "over 50"}, "electron_mass_within_layers_mₑ": 31, "electron_density_of_states_mass_mₑ": 22, "effective_density_of_conduction_states_at_300_K_per_cm3": 2.7e+21, "distance_to_the_next_conduction_band_of_its_spin_eV": 0.99, "hole_mass_mₑ": 14, "hole_masses_by_direction_mₑ": {"at 5° from [101]": 8.0, "at 16° from [10−1]": 14, "at 13° from the normal to the ac plane": 41}, "hole_mass_within_layers_mₑ": 10, "hole_density_of_states_mass_mₑ": 12, "effective_density_of_valence_states_at_300_K_per_cm3": 1.1e+21, "distance_to_the_next_valence_band_of_its_spin_eV": 0.26}, "structure": {"cell": {"a": 5.107, "b": 4.966, "c": 5.602, "alpha": 69.22, "beta": 86.57, "gamma": 60.28}, "sites": [["Au", "1a", 0, 0, 0], ["Sn", "1f", 0.5, 0, 0.5], ["F", "2i", 0.1342, 0.129, 0.2741], ["F", "2i", 0.2233, 0.2114, 0.7306], ["F", "2i", 0.4745, 0.4145, 0.285]], "relaxed_in": "r²SCAN+rVV10", "starting_structure": "a calculated one from the Alexandria database"}, "ground_state": {"method": "r²SCAN+rVV10", "program": "dft", "energy_above_hull_meV_per_atom": 29, "magnetic_order": "antiferromagnetic"}, "notes_on_the_results": {"notes": ["Electrons: 22.4 mₑ at 12° from [10−1], 42.5 at 6° from [111] and 130 at 25° from the normal to the ac plane, with a harmonic mean of 39.7. Within the layers the mass runs from 23.1 mₑ along [10−1] to 47.4 at 5° from [101], with a harmonic mean of 31.0. Their density-of-states mass, with all bands and valleys, is 22.5 mₑ. At the edge's own wavevector, the next band of its spin lies 3.51 eV higher. Among the states within 0.1 eV of the edge, that vertical distance falls to about 0.99 eV.", "The gap of these bands, 1.53 eV, is well under HSE06's, 3.12, so their edges may be other states than the real ones, or have other shapes.", "The magnetic cell is twice as large as the crystal's primitive cell. That folds the bands, so the next band can be the same one, brought from another wavevector."]}, "run_times": {"this_property": ["r²SCAN+rVV10 single point with band energies, 4 runs (16 atoms, 189 k-points, spin-polarised): from 29 s (bands at 146 k-points) to 57 s (bands at 320 k-points) on 16 vCPUs (AMD EPYC), summing to 2.6 min.", "BoltzTraP2, band interpolation and Boltzmann transport (16 atoms, 6 bands, 233 irreducible k-points): 6 s on 4 vCPUs (AMD EPYC).", "Together these used 42 vCPU-minutes."]}}